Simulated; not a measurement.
{"material": "amorphous SiO₂/largely crystalline HfO₂ with an oxide layer of 50% Mo and 50% Ta", "family": "dipole layers between amorphous silica and largely crystalline hafnia", "design": {"dopant": "Mo", "codopant": "Ta", "share": 50}, "added_cations_1e14_per_cm2": {"Mo": 3.63, "Ta": 3.63}, "method": "Learned potentials made this structure. NEP89 quenched the two films, and PET-MAD relaxed them, and then, with every mass set to 25 u, melted the middle of the stack at 5000 K, held it at 3200 K for 4.5 ps, cooled it to 1400 K in 9 ps and then to 100 K, and relaxed it. r²SCAN at 500 eV (PAW, Γ point, dipole correction) then relaxed it for up to 12 steps, towards 0.12 eV/Å. Atoms tagged 0 stayed where the potentials put them, and those tagged 2 moved as one body. The undoped stacks' and crystalline oxides' values were calculated beforehand in the DFT code, with the same PAW files. A threshold shift is the vacuum step of a blank, which is the same stack with a layer of HfO₂, less this stack's.", "check_against_measurements": "This method missed its check: for six elements, differences between mean shifts were 0.32 V off, where 0.25 was allowed and predicting no change gives 0.44. That supports a large change's direction, and not its size. The other quantities are unchecked. No measured shift was compared for Mo.", "limits": "There is no silicon channel, gate metal or fixed charge, and the layer was put at the interface by hand. The potentials have no explicit long-range electrostatics. PET-MAD's energies favour large dipoles more than r²SCAN's do, so it probably exaggerates differences between layers. The slab's free faces can set its gap. The melt's height is fixed by an assumed volume for each oxide, which the added thickness mostly repeats.", "note": "This is one small glass. Its step scatters from glass to glass by 0.6 to 1.2 V, depending on the layer, so only the mean of many is a prediction. A state's shares are as the DFT code divides it among the atoms, and another division would give other shares.", "zero_of_the_shifts": "The blank only adds HfO₂ to HfO₂, which should shift nothing, yet its vacuum step lies 0.26 ± 0.05 V from that of the stack with no layer, for an unknown cause. So the zero of these shifts is unsure by about that much, and those from the blank were mostly more negative than the measured ones.", "threshold_shift_of_all_cells_V": {"mean": -0.344, "standard_error": 0.074, "cells": 125, "mean_from_the_stack_with_no_layer": -0.078}, "r2SCAN": {"vacuum_step_hafnia_less_silica_eV": -1.241, "slab_gap_eV": 2.553, "highest_filled_state_shares": {"O": 0.95, "Si": 0.0, "Hf": 0.05, "Mo": 0.0, "Ta": 0.0}, "lowest_empty_state_shares": {"O": 0.37, "Si": 0.01, "Hf": 0.03, "Mo": 0.59, "Ta": 0.01}, "threshold_shift_V": -0.352, "largest_force_left_eV_per_angstrom": 0.104, "dopants": {"Mo": {"effective_coordination_number": 4.02, "oxygen_bond_angstrom": 1.781, "share_of_its_oxygens_on_Si": 0.12, "share_of_its_oxygens_on_Hf": 0.47}, "Ta": {"effective_coordination_number": 4.84, "oxygen_bond_angstrom": 1.924, "share_of_its_oxygens_on_Si": 0.05, "share_of_its_oxygens_on_Hf": 0.63}}, "Si_O_Si_bridges": 46, "oxygens_on_one_Si": 4, "O_O_bonds": 0}, "structure_from_the_learned_potentials": {"cell_angstrom": [10.5, 10.5, 30.0], "elements": "O O O Si O Si O Si O O O Si Si O Si O Si O O Si O O O Si Si O O O Si Si O Si O Si O Si O Si O Si O O Si O Si O O O O Si O O O O O O O O O O Si O Si O Si O O O O O Si O O O O O Hf O Hf Hf Hf Hf O O O O Hf O O Hf O O Hf O O Hf O O Hf O O O Hf O O O O Hf O Hf Hf O O O Hf O Hf O Hf O Hf O O Hf O O O O O O O O O O Hf Hf O Hf O Hf O O Hf O O O O O Mo O O O Ta O O O Ta O O O O Mo O Ta O O O O O Mo O Mo Ta O", "tags": "000101100101110000010110110111000110101010011011010010101100001101010001111121112211212122222212221121112121221222111212111222212112112122122112111111111111111111111111111111", "positions_angstrom": [[5.747, 2.725, 7.492], [1.735, 3.892, 5.524], [0.318, 4.396, 7.67], [6.363, 2.958, 8.944], [6.294, 5.914, 7.353], [4.772, 3.364, 11.362], [1.242, 3.955, 10.168], [0.259, 4.372, 6.043], [9.318, 0.576, 5.262], [7.641, 5.546, 12.153], [5.131, 6.697, 5.257], [10.252, 8.616, 11.47], [0.44, 4.998, 9.217], [0.668, 2.047, 11.873], [8.843, 1.992, 5.922], [10.344, 5.91, 5.64], [7.461, 5.685, 8.455], [9.013, 8.357, 5.902], [1.593, 8.544, 7.626], [5.69, 9.035, 11.478], [6.5, 4.325, 5.302], [5.394, 8.924, 9.895], [10.043, 10.117, 12.019], [5.953, 2.95, 5.904], [1.517, 7.946, 9.115], [5.933, 7.534, 12.07], [3.918, 0.04, 8.489], [9.611, 5.397, 10.156], [8.444, 6.264, 10.92], [4.157, 8.935, 8.862], [9.634, 3.344, 5.432], [9.035, 6.769, 6.104], [1.346, 0.962, 8.295], [1.671, 3.325, 11.62], [5.808, 2.233, 11.988], [6.416, 5.857, 5.723], [0.37, 8.66, 9.984], [2.049, 9.017, 6.144], [6.947, 1.655, 9.715], [10.226, 0.905, 8.325], [7.261, 6.492, 9.816], [4.352, 7.884, 7.596], [3.193, 3.701, 6.252], [1.303, 6.356, 9.066], [6.088, 5.965, 12.515], [0.735, 9.336, 5.286], [2.94, 8.345, 9.765], [5.046, 4.871, 11.92], [9.304, 1.963, 7.491], [6.998, 1.312, 11.317], [8.743, 6.346, 7.677], [9.842, 10.011, 7.599], [1.606, 4.294, 12.9], [4.4, 3.028, 5.339], [6.831, 10.208, 11.578], [3.531, 5.275, 6.733], [5.105, 3.499, 9.79], [3.245, 2.867, 11.528], [7.236, 1.981, 5.587], [2.794, 10.474, 6.251], [9.833, 9.723, 5.998], [7.792, 6.409, 5.149], [9.907, 1.133, 11.445], [8.458, 1.719, 11.926], [3.943, 6.858, 6.359], [9.792, 1.023, 9.848], [7.516, 4.09, 8.772], [8.906, 7.73, 11.396], [2.828, 7.73, 5.546], [3.059, 2.506, 7.374], [2.815, 0.906, 7.604], [4.534, 9.664, 12.49], [6.555, 5.455, 19.928], [9.315, 3.454, 17.452], [7.436, 4.301, 15.498], [5.426, 4.278, 17.374], [0.498, 5.628, 24.421], [9.19, 8.288, 21.205], [7.675, 1.704, 20.624], [0.486, 7.457, 20.568], [2.249, 8.293, 23.316], [7.497, 5.629, 24.421], [0.252, 8.852, 19.192], [9.25, 6.055, 17.351], [7.498, 6.881, 22.837], [4.298, 10.302, 20.228], [9.247, 8.292, 23.319], [5.635, 2.647, 21.095], [7.496, 4.157, 23.033], [5.744, 3.042, 23.323], [0.496, 9.408, 23.033], [9.246, 4.481, 24.848], [7.499, 0.377, 24.427], [7.495, 1.631, 22.845], [2.342, 7.874, 21.223], [0.497, 0.376, 24.427], [5.752, 9.73, 24.848], [2.247, 4.479, 24.851], [1.814, 4.613, 14.866], [2.277, 2.731, 21.292], [7.5, 9.41, 23.03], [5.71, 7.802, 21.113], [7.773, 6.802, 20.65], [1.6, 6.373, 19.135], [5.742, 1.673, 24.799], [3.46, 3.708, 15.395], [2.246, 6.921, 24.789], [0.429, 2.086, 20.684], [5.747, 6.924, 24.791], [3.996, 5.629, 24.419], [4.212, 2.405, 16.673], [3.994, 4.156, 23.031], [9.245, 9.728, 24.851], [9.249, 1.671, 24.799], [2.578, 7.054, 17.451], [9.188, 2.981, 21.265], [0.148, 5.001, 18.426], [2.245, 1.669, 24.802], [8.883, 9.669, 19.163], [5.745, 4.483, 24.845], [3.838, 1.632, 20.641], [0.657, 3.327, 19.212], [0.024, 0.334, 17.552], [2.245, 3.039, 23.326], [0.497, 6.88, 22.836], [3.998, 6.882, 22.836], [2.25, 9.727, 24.846], [6.08, 1.85, 16.428], [9.25, 6.922, 24.793], [4.058, 4.843, 20.165], [1.843, 0.72, 19.755], [0.497, 1.629, 22.844], [4.27, 2.442, 18.791], [0.505, 7.716, 16.318], [9.245, 3.041, 23.325], [3.963, 6.716, 20.695], [3.994, 1.63, 22.844], [5.75, 8.293, 23.317], [8.578, 9.213, 16.966], [3.999, 0.376, 24.426], [4.002, 9.409, 23.032], [7.041, 10.318, 20.264], [5.607, 9.122, 19.393], [0.497, 4.156, 23.034], [6.481, 10.03, 14.805], [7.212, 2.992, 19.198], [4.069, 0.986, 14.969], [9.408, 7.612, 14.436], [4.757, 9.995, 14.334], [10.378, 3.828, 14.967], [7.032, 6.989, 16.256], [8.055, 0.824, 18.203], [7.163, 0.353, 16.668], [5.831, 9.844, 17.526], [2.522, 1.314, 17.114], [9.512, 0.647, 20.389], [5.61, 3.941, 19.308], [9.624, 5.954, 20.073], [1.514, 5.263, 16.858], [2.086, 6.619, 14.54], [2.435, 9.078, 17.503], [0.843, 7.939, 14.407], [4.057, 8.708, 15.161], [5.812, 5.65, 15.95], [8.55, 1.562, 15.502], [4.132, 7.57, 18.893], [7.533, 8.059, 19.141], [4.19, 6.387, 16.448], [5.73, 5.865, 14.094], [1.631, 0.087, 18.048], [0.713, 7.828, 12.517], [8.876, 3.278, 15.802], [8.953, 7.514, 16.291], [1.437, 9.506, 14.517]]}, "structure_after_r2SCAN": {"cell_angstrom": [10.5, 10.5, 30.0], "elements": "O O O Si O Si O Si O O O Si Si O Si O Si O O Si O O O Si Si O O O Si Si O Si O Si O Si O Si O Si O O Si O Si O O O O Si O O O O O O O O O O Si O Si O Si O O O O O Si O O O O O Hf O Hf Hf Hf Hf O O O O Hf O O Hf O O Hf O O Hf O O Hf O O O Hf O O O O Hf O Hf Hf O O O Hf O Hf O Hf O Hf O O Hf O O O O O O O O O O Hf Hf O Hf O Hf O O Hf O O O O O Mo O O O Ta O O O Ta O O O O Mo O Ta O O O O O Mo O Mo Ta O", "tags": "000101100101110000010110110111000110101010011011010010101100001101010001111121112211212122222212221121112121221222111212111222212112112122122112111111111111111111111111111111", "positions_angstrom": [[5.747, 2.725, 7.492], [1.735, 3.892, 5.524], [0.318, 4.396, 7.67], [6.36, 2.967, 8.944], [6.294, 5.914, 7.353], [4.797, 3.384, 11.368], [1.274, 3.972, 10.161], [0.259, 4.372, 6.043], [9.318, 0.576, 5.262], [7.688, 5.552, 12.136], [5.131, 6.697, 5.257], [10.285, 8.651, 11.468], [0.461, 5.004, 9.212], [0.684, 2.087, 11.877], [8.843, 1.992, 5.922], [10.344, 5.91, 5.64], [7.461, 5.685, 8.455], [9.013, 8.357, 5.902], [1.593, 8.544, 7.626], [5.733, 9.055, 11.466], [6.5, 4.325, 5.302], [5.405, 8.939, 9.89], [10.046, 10.151, 12.014], [5.953, 2.95, 5.904], [1.526, 7.958, 9.118], [5.989, 7.55, 12.044], [3.918, 0.04, 8.489], [9.632, 5.396, 10.142], [8.483, 6.278, 10.906], [4.166, 8.938, 8.861], [9.634, 3.344, 5.432], [9.035, 6.769, 6.104], [1.346, 0.962, 8.295], [1.7, 3.358, 11.62], [5.83, 2.244, 11.979], [6.416, 5.857, 5.723], [0.387, 8.698, 9.972], [2.049, 9.017, 6.144], [6.948, 1.662, 9.7], [10.226, 0.905, 8.325], [7.287, 6.503, 9.811], [4.352, 7.884, 7.596], [3.193, 3.701, 6.252], [1.308, 6.371, 9.063], [6.144, 5.985, 12.497], [0.735, 9.336, 5.286], [2.954, 8.342, 9.764], [5.09, 4.885, 11.933], [9.304, 1.963, 7.491], [7.023, 1.332, 11.302], [8.743, 6.346, 7.677], [9.842, 10.011, 7.599], [1.668, 4.356, 12.878], [4.4, 3.028, 5.339], [6.879, 10.224, 11.545], [3.531, 5.275, 6.733], [5.116, 3.524, 9.793], [3.271, 2.887, 11.533], [7.236, 1.981, 5.587], [2.794, 10.474, 6.251], [9.833, 9.723, 5.998], [7.792, 6.409, 5.149], [9.925, 1.169, 11.445], [8.474, 1.762, 11.91], [3.943, 6.858, 6.359], [9.808, 1.048, 9.847], [7.516, 4.09, 8.772], [8.955, 7.737, 11.393], [2.828, 7.73, 5.546], [3.059, 2.506, 7.374], [2.815, 0.906, 7.604], [4.604, 9.686, 12.495], [6.804, 5.624, 19.732], [9.496, 3.573, 17.456], [7.62, 4.446, 15.502], [5.583, 4.37, 17.323], [0.717, 5.743, 24.372], [9.405, 8.407, 21.156], [7.896, 1.832, 20.574], [0.701, 7.598, 20.521], [2.468, 8.407, 23.267], [7.716, 5.744, 24.372], [0.484, 9.011, 19.151], [9.45, 6.167, 17.264], [7.717, 6.996, 22.788], [4.534, 10.434, 20.171], [9.466, 8.407, 23.27], [5.848, 2.782, 21.038], [7.714, 4.272, 22.984], [5.963, 3.156, 23.274], [0.715, 9.522, 22.984], [9.465, 4.596, 24.799], [7.718, 0.491, 24.378], [7.714, 1.745, 22.796], [2.558, 8.006, 21.173], [0.716, 0.49, 24.378], [5.971, 9.844, 24.8], [2.466, 4.594, 24.802], [1.971, 4.743, 14.832], [2.497, 2.868, 21.24], [7.719, 9.525, 22.981], [5.938, 7.913, 21.062], [7.984, 6.935, 20.581], [1.8, 6.507, 19.091], [5.961, 1.788, 24.75], [3.597, 3.812, 15.362], [2.464, 7.036, 24.74], [0.649, 2.237, 20.629], [5.966, 7.039, 24.742], [4.215, 5.743, 24.37], [4.382, 2.521, 16.636], [4.213, 4.27, 22.982], [9.464, 9.842, 24.802], [9.468, 1.786, 24.75], [2.794, 7.195, 17.43], [9.404, 3.115, 21.213], [0.334, 5.14, 18.378], [2.464, 1.784, 24.753], [9.096, 9.825, 19.088], [5.964, 4.598, 24.796], [4.052, 1.758, 20.596], [0.889, 3.469, 19.153], [0.197, 0.476, 17.538], [2.464, 3.153, 23.277], [0.716, 6.995, 22.787], [4.216, 6.996, 22.787], [2.469, 9.841, 24.797], [6.244, 1.958, 16.374], [9.468, 7.037, 24.744], [4.316, 4.98, 20.165], [2.051, 0.827, 19.747], [0.716, 1.743, 22.795], [4.475, 2.568, 18.754], [0.669, 7.892, 16.251], [9.464, 3.156, 23.276], [4.181, 6.851, 20.662], [4.213, 1.744, 22.795], [5.969, 8.407, 23.268], [8.756, 9.362, 16.885], [4.218, 0.491, 24.378], [4.221, 9.523, 22.984], [7.28, 10.435, 20.201], [5.828, 9.241, 19.344], [0.716, 4.27, 22.985], [6.628, 10.181, 14.743], [7.431, 3.131, 19.159], [4.209, 1.105, 14.923], [9.567, 7.695, 14.398], [4.892, 10.101, 14.318], [10.534, 3.976, 14.963], [7.187, 7.134, 16.213], [8.229, 0.974, 18.144], [7.354, 0.476, 16.605], [6.038, 9.968, 17.487], [2.716, 1.406, 17.131], [9.728, 0.8, 20.315], [5.829, 4.072, 19.261], [9.839, 6.093, 20.008], [1.686, 5.422, 16.799], [2.271, 6.732, 14.464], [2.629, 9.201, 17.477], [1.022, 8.048, 14.364], [4.239, 8.838, 15.221], [6.0, 5.762, 15.932], [8.739, 1.697, 15.47], [4.345, 7.703, 18.86], [7.771, 8.189, 19.07], [4.374, 6.496, 16.43], [5.838, 5.918, 14.083], [1.798, 0.188, 18.047], [0.801, 7.906, 12.483], [9.054, 3.41, 15.803], [9.112, 7.641, 16.232], [1.648, 9.607, 14.404]]}, "run_times": ["melt and quench of 2 cells with the learned potential PET-MAD, 64 runs (174 atoms): 3,138 to 5,772 s each on 4 vCPUs (AMD EPYC, Intel Xeon).", "r²SCAN relaxation, 128 runs (174 atoms): 139 to 947 s each on 16 vCPUs (AMD EPYC, Intel Xeon).", "HSE06 single point, 4 runs (174 atoms): 534 to 1,585 s each on 16 vCPUs (AMD EPYC, Intel Xeon)."]}